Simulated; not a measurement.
{"formula": "CaNi4Zn8", "space_group": "I4/mmm", "property": "Bader charges", "method": {"name": "r²SCAN, with Bader's analysis of the density", "program": "our DFT code", "known_error": "In our tests on over 100 crystals, our DFT code's and VASP's mean charges of an element differed by 0.01 e in the median, and by about 0.3 e at most, in perchlorates, where our DFT code's match a calculation with all the electrons."}, "notes": ["Sites are numbered by element in the order of the structure's list, and are given only where an element's atoms differ by 0.05 e or more.", "A Bader charge is not an oxidation state: in a salt it's usually smaller, and in an alloy it also counts how the atoms share the space.", "Our own script averages the atoms' charges, and gives any maximum of the density on a bond between two like atoms of a non-metal or metalloid to those atoms.", "Electrons between the atoms, as in an electride, count as an atom's unless the density has a maximum there."], "structure": {"cell": {"a": 8.47, "c": 5.009}, "sites": [["Ca", "2a", 0, 0, 0], ["Ni", "8f", 0.25, 0.25, 0.25], ["Zn", "8i", 0.3398, 0, 0], ["Zn", "8j", 0.2729, 0.5, 0]], "relaxed_in": "r²SCAN", "starting_structure": "a calculated one from the Open Quantum Materials Database"}, "values": {"mean_charges_e": {"Ca": 1.37, "Ni": -0.42, "Zn": 0.04}, "charges_of_unlike_sites_e": {"Zn1": 0.07, "Zn2": 0.0}, "mean_basin_volumes_Å3": {"Ca": 12.6, "Ni": 13.6, "Zn": 14.1}}, "ground_state": {"method": "r²SCAN", "program": "our DFT code", "energy_above_hull_meV_per_atom": 9, "magnetic_order": "none"}, "run_times": {"this_property": ["Our DFT code, r²SCAN single point with Bader charges (13 atoms, 500 k-points): 41 s on 4 vCPUs (AMD EPYC)."]}}